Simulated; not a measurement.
{"formula": "Rh2VSn", "space_group": "I4/mmm", "property": "surface energy and work function", "of": {"face": "(0 0 1)", "termination": "half a plane of Rh, with VSn at 1.79 Å beneath it as cut"}, "method": {"name": "r²SCAN on a slab", "program": "dft", "known_error": "In our r²SCAN tests on four faces of Fe and Ni, work functions were 0.25 to 1.0 eV too low, and Fe's mean surface energy matched measurement; other magnets' are untested."}, "notes": ["Those differ slightly, which adds to the error of any difference between the runs, and can by itself fail a check.", "The surface stress is rough: in our test on one face of a metal, it went from 0.8 to 1.9 N/m with the mesh and the thickness.", "The moments are sizes, for each element's outermost atoms, however deep those lie. Each is within a sphere whose radius is about 0.4 of its atom's shortest bond, so a change in that bond at the face changes the value by that alone.", "The cut leaves half of one plane on each side, and a face that ends in a whole plane can have very different values.", "The cut breaks 23.6 Rh–Sn (2.73 Å), 23.6 Rh–V (2.73 Å) and 11.8 Rh–Rh (2.91 Å) bonds per nm², for the two new faces together.", "The slab is bare and stoichiometric. A learned potential (PET-OMat) chose its cut and starting positions, from which r²SCAN relaxed it. A reconstruction may have been missed, and no other thickness was tried.", "The values leave out spin–orbit coupling.", "The remaining notes are on the crystal's structure and ground state.", "r²SCAN can give a metal moments that are too large, or that the real one lacks, and can choose the wrong order."], "caution": "Some of these results are doubtful; see the notes after them.", "structure": {"cell": {"a": 4.121, "c": 7.176}, "sites": [["Rh", "4d", 0, 0.5, 0.25], ["V", "2a", 0, 0, 0], ["Sn", "2b", 0, 0, 0.5]], "relaxed_in": "r²SCAN", "starting_structure": "a measured one from the Crystallography Open Database", "slab": {"atoms": 32, "thickness_A": 14.4, "surface_cell": {"a": 5.83, "b": 5.83, "gamma": 90.0}}}, "values": {"surface_energy_J_per_m2": 2.11, "work_function_eV": 4.23, "tensile_surface_stress_averaged_over_directions_N_per_m": 2.4, "outer_atoms_move_out_from_slab_middle_A": {"Rh": -0.33}, "moment_within_spheres_of_topmost_atoms_μB": {"V": 1.14}, "their_moment_within_spheres_in_the_crystal_μB": {"V": 1.8}}, "ground_state": {"method": "r²SCAN", "program": "dft", "energy_above_hull_meV_per_atom": 0, "magnetic_order": "antiferromagnetic"}, "notes_on_the_results": {"notes": ["The slab was started in the crystal's magnetic order, and no other was tried, but the spins of some V atoms near a face turned over.", "Another cut of this face gives 2.02 J/m², as the mean of its two sides.", "The remaining notes are on the crystal's structure and ground state.", "Learned potentials relaxed some other structures of this formula and put them higher, and DFT didn't calculate them, so one may still be lower."]}, "run_times": {"this_property": ["The learned potential PET-OMat, first guess at the structure, which DFT may not use (16 atoms): 8 s on 4 vCPUs (AMD EPYC).", "The learned potential PET-OMat, screening and relaxations of candidate slabs, 3 runs (at most 96 atoms): from 30 s (1 face) to 2.1 min (9 faces) on 16 vCPUs, summing to 3.5 min.", "r²SCAN relaxation in a fixed cell, 4 runs (spin-polarised, cell with vacuum): from 1.8 min (32 atoms, 49 k-points, 5 steps) to 7.9 min (80 atoms, 14 k-points, 6 steps) on 16 vCPUs (AMD EPYC), summing to 21 min.", "r²SCAN single point, 8 runs (spin-polarised): from 34 s (16 atoms, 10×10×10 k-mesh) to 4.8 min (48 atoms, 49 k-points, cell with vacuum) on 16 vCPUs (AMD EPYC), summing to 26 min.", "r²SCAN relaxation in a fixed cell, with its SCF unconverged (32 atoms, 49 k-points, spin-polarised, cell with vacuum, 5 steps): 49 min on 16 vCPUs (AMD EPYC).", "r²SCAN relaxation in a fixed cell (32 atoms, 49 k-points, spin-polarised, cell with vacuum, 9 steps): 75 min on 32 vCPUs (AMD EPYC).", "Together these used 67 vCPU-hours.", "These runs were for 5 cuts of its faces together."]}}